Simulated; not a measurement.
{"formula": "In2O(PO4)", "space_group": "P-1", "property": "point defect", "of": {"defect": "F on O's site", "site": ["O", "2i", 0.2559, 0.9865, 0.0359]}, "method": {"name": "r²SCAN supercell at one k-point, searched from several starting structures in PBEsol, corrected for its size, and set against HSE06's band edges", "program": "VASP 6.6.1, with our DFT code for the band edges and the permittivity, and pydefect 0.10.1 for the correction", "known_error": "Twenty donors' levels were 0.15 eV from measured ones on average, but the seven deeper than 0.1 eV were 0.4 off and the worst 1.4; formation energies were 0.5 eV off for Schottky and Frenkel pairs, nearly all in halides, and a like calculation of neutral oxygen vacancies was 0.8 eV off."}, "notes": ["The remaining notes are on the crystal's structure and ground state.", "The gap in r²SCAN is typically 20 to 30% too narrow, by our tests."], "caution": "Some of these results are doubtful; see the notes after them.", "values": {"host_band_gap_eV": 3.35, "stable_charges": [1, 0], "transition_levels": [{"charges": "+1/0", "above_valence_band_eV": 3.29, "below_conduction_band_eV": 0.06, "kind": "shallow donor"}], "formation_energy_with_fermi_level_at_valence_band_top_eV": {"+1": -2.31, "0": 0.98}, "formation_energy_with_fermi_level_in_mid_gap_eV": -0.64, "growth_for_these_energies": {"favours_the_defect": "most", "chemical_potentials_from_elements_at_0_K_eV": {"F": -3.72, "O": -3.16}, "in_equilibrium_with": ["solid In₃(PO₄)₂ from the Materials Project", "solid InF₂ from Alexandria"]}}, "structure": {"cell": {"a": 5.259, "b": 6.368, "c": 6.832, "alpha": 107.64, "beta": 109.26, "gamma": 95.76}, "sites": [["In", "2i", 0.0693, 0.2878, 0.0127], ["In", "2i", 0.3332, 0.8689, 0.7297], ["P", "2i", 0.334, 0.3195, 0.6042], ["O", "2i", 0.1014, 0.3064, 0.3896], ["O", "2i", 0.2085, 0.1752, 0.7112], ["O", "2i", 0.2559, 0.9865, 0.0359], ["O", "2i", 0.4216, 0.7674, 0.4375], ["O", "2i", 0.4434, 0.5639, 0.7749]], "relaxed_in": "r²SCAN", "starting_structure": "a measured one from the Crystallography Open Database"}, "ground_state": {"method": "r²SCAN", "program": "our DFT code", "energy_above_hull_meV_per_atom": 0, "magnetic_order": "none"}, "notes_on_the_results": {"notes": ["Charges from +1 to −1 were calculated, in a supercell of 80 atoms whose images lie 10.5 Å apart. There, at one mean-value k-point, away from Γ, VASP relaxed twelve defect structures with PBEsol, and then, with r²SCAN, the best at each charge that the defect held. A relaxation stops, often at its first step in the second functional, once it is predicted to gain under 4 meV more in the first or 8 meV in the second, and that gain is counted. One that runs out of steps may have up to 50 meV left. The size correction (after Kumagai and Oba) uses a static permittivity of 11.3 to 13.2 by axis. Of three sites it is on the one that is lowest at a charge of +1, by 1.39 and 1.55 eV in PBEsol. Its other charges were started only there, and on another site its levels may differ. Of the five sites that O has, only three were calculated.", "Aligned by the mean electrostatic potential, HSE06's valence-band top lies 0.39 eV below r²SCAN's, and its conduction-band bottom 0.21 eV above r²SCAN's, whose gap is 2.75 eV with the supercell's settings. Unless it is said below, a deep level stays put while those edges move, so its depth changes by that edge's shift.", "The level (+1/0) is shallow: no deeper state of its electron was found by a search that began in PBEsol, and a hydrogen-like model with a calculated band mass of 0.64 free-electron masses binds it by roughly 0.059 eV.", "At a charge of +1, it has 4 In at 2.22 to 2.59 Å and 2 O at 2.56 to 2.69 Å, where O had 4 In at 2.12 to 2.26 Å and 2 O at 2.61 to 2.77 Å.", "At a charge of −1 the extra electrons spread widely from each of the search's usual starting structures that settled in PBEsol, whose conduction band lies too low. So four distorted starting structures were relaxed again at a k-point where that band lies 0.59 eV higher. None gave a settled structure with those electrons localised in the gap. A DX centre isn't ruled out.", "F₂ and O₂ are taken as no richer than at 1000 K and 1 bar, and all else is at 0 K. With the Fermi level less than 2.31 eV above the valence-band top its energy is below zero, so it would form until it had pushed the Fermi level back.", "Only the nearest neighbours are listed, so longer bonds may be left out. HSE06 often makes so wide a gap too narrow, by a few tenths of an eV or, in the widest, by over 2 eV, so levels may lie further from one edge or both than is given, and one just inside the true gap may be missed. The edges' error also passes into the formation energies of charged states, and of those with a shallow or localised carrier."]}, "run_times": {"this_property": ["Our DFT code, r²SCAN single point (16 atoms, 48 k-points): 12 s on 4 vCPUs (AMD EPYC).", "Our DFT code, HSE06 single point with band energies (16 atoms, 48 k-points, bands at 2 k-points): 2.2 min on 16 vCPUs (AMD EPYC).", "Our DFT code, r²SCAN single point with band energies (16 atoms, 120 k-points, bands at 4 k-points): 8 s on 16 vCPUs (AMD EPYC).", "Our DFT code, r²SCAN DFPT Γ-point phonons, permittivity and Born charges with their ground state (16 atoms, 80 k-points, further k-points of its own for the field's response): 50 s on 16 vCPUs (AMD EPYC).", "pydefect, finite-size charge corrections, 15 runs: 2 to 4 s each on 4 vCPUs, summing to 39 s.", "Its runs, timed or not, include those on the perfect crystal, and any on an element, but not those behind its hull of competing phases."]}}